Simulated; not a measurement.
{"formula": "RbMnBi", "space_group": "P4/nmm", "property": "Bader charges", "method": {"name": "r²SCAN+rVV10, with Bader's analysis of the density", "program": "our DFT code", "known_error": "In our tests on over 100 crystals, our DFT code's and VASP's mean charges of an element differed by 0.01 e in the median, and by about 0.3 e at most, in perchlorates, where our DFT code's match a calculation with all the electrons."}, "notes": ["A Bader charge is not an oxidation state: in a salt it's usually smaller, and in an alloy it also counts how the atoms share the space.", "Our own script averages the atoms' charges, and gives any maximum of the density on a bond between two like atoms of a non-metal or metalloid to those atoms.", "The values leave out spin–orbit coupling.", "The remaining notes are on the crystal's structure and ground state.", "The ground state's two gaps alone don't show whether spin–orbit coupling has inverted the bands.", "Without spin–orbit coupling, the gap in r²SCAN+rVV10 of a compound of Pb, Bi or Po can be far wider than the real one, as it is in PbTe and Bi₂Te₃.", "With spin–orbit coupling a gap in r²SCAN+rVV10 is usually too narrow, unless the bands are inverted, so it needn't be nearer the real one than the gap without.", "r²SCAN+rVV10 can choose the wrong magnetic order, or give one to a crystal that really has none."], "structure": {"origin_choice": 2, "cell": {"a": 4.796, "c": 8.574}, "sites": [["Rb", "2c", 0.25, 0.25, 0.349], ["Mn", "2a", 0.75, 0.25, 0], ["Bi", "2c", 0.25, 0.25, 0.8129]], "relaxed_in": "r²SCAN+rVV10", "starting_structure": "a calculated one from the Materials Project"}, "values": {"mean_charges_e": {"Rb": 0.71, "Mn": 0.64, "Bi": -1.34}, "mean_basin_volumes_Å3": {"Rb": 31.3, "Mn": 18.4, "Bi": 48.9}}, "ground_state": {"method": "r²SCAN+rVV10", "program": "our DFT code", "energy_above_hull_meV_per_atom": 0, "magnetic_order": "antiferromagnetic"}, "run_times": {"this_property": ["Our DFT code, r²SCAN+rVV10 single point with Bader charges (12 atoms, 128 k-points, spin-polarised): 19 s on 16 vCPUs (AMD EPYC)."]}}